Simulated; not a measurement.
{"formula": "TaB2", "space_group": "P6/mmm", "property": "the elastic constants, and the bulk, shear and Young's moduli", "method": {"name": "small strains, starting from the crystal as relaxed in revPBE", "program": "our DFT code", "run_in": "revPBE", "as_run": ["Our DFT code strained the relaxed crystal, in revPBE."], "in_general": "The cell is strained slightly along each independent direction, its atoms are relaxed, and the elastic constants are read from the stresses, in the ground state's own method and magnetic order. The moduli are Hill's means for a dense polycrystal at 0 K. They say how a perfect crystal gives at first, and nothing of when it yields or breaks. Our DFT code, VASP or ABINIT gives the forces and stresses, and our own scripts fit the constants to them. Outside our DFT code they also relax the atoms, and they correct VASP's stress for its cutoff."}, "notes": ["Our DFT code strained the relaxed crystal, in revPBE."], "values": {"bulk_modulus_in_GPa": 296, "shear_modulus_in_GPa": 190, "Young's_modulus_in_GPa": 469}, "structure": {"cell": {"a": 3.111, "c": 3.335}, "sites": [["Ta", "1a", 0, 0, 0], ["B", "2d", "1/3", "2/3", 0.5]], "relaxed_in": "revPBE", "starting_structure": "a measured one from the Crystallography Open Database"}, "notes_on_the_results": {"notes": ["Elastic constants in GPa (atoms relaxed under strains of about 2%, x along a and y in the plane of a and b): C₁₁ = 580, C₁₂ = 140, C₁₃ = 202, C₃₃ = 428, C₄₄ = 200.", "A polycrystal, by Hill's mean: bulk modulus 296 GPa, shear modulus 190 GPa, Young's modulus 469 GPa, Poisson's ratio 0.24."]}, "run_times": {"this_calculation": ["Our DFT code, revPBE relaxation in a fixed cell for the elastic constants, 2 runs (3 atoms, 12,672 k-points, 1 step): 3 to 11 s each on 4 vCPUs (Intel Xeon).", "Our DFT code, revPBE relaxation in a fixed cell for the elastic constants, 2 runs (3 atoms, 12,672 k-points, 3 steps): 13 to 32 s each on 16 vCPUs (Intel Xeon).", "Together these used 13 vCPU-minutes."]}}